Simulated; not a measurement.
{"formula": "Se", "space_group": "C222_1", "property": "band gap under pressure", "method": {"name": "r²SCAN+rVV10, from cells of slightly less and more volume with the shape and atoms relaxed, at 0 K", "program": "dft", "known_error": "In our tests of r²SCAN on nine mostly stiff crystals without moments, the gap's dE/d ln V was on average 1.0 eV from the measured one and its dE/dP 7 meV per GPa, though a soft crystal's error per GPa can be many times that."}, "notes": ["Its molecules, chains or layers are only weakly bound to one another, so the modulus, and any slope per GPa, is rough.", "The remaining notes are on the crystal's structure and ground state.", "The crystal's relaxation began in space group C2 with 4 atoms in the primitive cell, and ended within 0.03 Å of the higher symmetry of space group C222_1.", "The gap in r²SCAN+rVV10 is typically 20 to 30% too narrow, by our tests."], "caution": "Some of these results are doubtful; see the notes after them.", "structure": {"cell": {"a": 5.477, "b": 8.5, "c": 5.02}, "sites": [["Se", "8c", 0.1932, 0.1049, 0.1689]], "relaxed_in": "r²SCAN+rVV10", "starting_structure": "a calculated one from the Alexandria database"}, "values": {"gap_slope_with_pressure_meV_per_GPa": -296, "gap_slope_with_log_volume_eV": 3.94, "least_direct_gap_slope_with_log_volume_eV": 0.58, "hydrostatic_bulk_modulus_GPa": 13.3}, "measured": ["Measured on Se (phase not stated): bulk modulus 9.1 GPa (298 K, isothermal).", "Measured on Se (P3121): bulk modulus 9 GPa.", "Measured on Se (hexagonal, P3121): bulk modulus 7.9 GPa (piston displacement).", "Measured on Se (P3121): pressure slope of the gap -200 meV/GPa."], "ground_state": {"method": "r²SCAN+rVV10", "program": "dft", "energy_above_hull_meV_per_atom": 39, "band_gap_eV": 1.48, "magnetic_order": "none"}, "notes_on_the_results": {"notes": ["With 2% less and more volume (steps of 0.02 in ln V), and the shape and atoms relaxed, the pressure changes by +0.28 and −0.25 GPa, which is a bulk modulus of 13.3 GPa. Each 1% of volume changes a by 0.31%, b by 0.50% and c by 0.19%.", "The r²SCAN+rVV10 gap changes by −79 meV when squeezed and by +78 meV when stretched, so dE/d ln V is 3.94 eV and dE/dP is −295.9 meV per GPa.", "The least direct gap changes by −12 meV when squeezed and by +12 meV when stretched, so its dE/d ln V is 0.58 eV and its dE/dP is −43.7 meV per GPa.", "A slope of under 1 eV in the volume is within the method's error, so even its sign is unsure.", "The remaining notes are on the crystal's structure and ground state.", "Another structure of this formula, a measured one (COD 9008579) in space group P3_221, lies 39 meV per atom below the crystal."]}, "run_times": {"this_property": ["r²SCAN+rVV10 relaxation in a fixed cell, 8 runs (4 atoms, 360 k-points): from 11 s (1 step) to 25 s (4 steps) on 4 vCPUs (AMD EPYC), summing to 2.0 min.", "r²SCAN+rVV10 single point with band energies, 3 runs (4 atoms, 72 k-points): from 8 s (bands at 59 k-points) to 9 s (bands at 55 k-points) on 4 vCPUs (AMD EPYC), summing to 26 s.", "Together these used 9.9 vCPU-minutes."]}}